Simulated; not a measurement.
{"formula": "LaMg2TaN4", "space_group": "Pmn2_1", "property": "Bader charges", "method": {"name": "r²SCAN, with Bader's analysis of the density", "program": "our DFT code", "known_error": "In our tests on over 100 crystals, our DFT code's and VASP's mean charges of an element differed by 0.01 e in the median, and by about 0.3 e at most, in perchlorates, where our DFT code's match a calculation with all the electrons."}, "notes": ["A Bader charge is not an oxidation state: in a salt it's usually smaller, and in an alloy it also counts how the atoms share the space.", "Our own script averages the atoms' charges, and gives any maximum of the density on a bond between two like atoms of a non-metal or metalloid to those atoms.", "The values leave out spin–orbit coupling.", "The remaining notes are on the crystal's structure and ground state.", "The gap in r²SCAN is typically 20 to 30% too narrow, by our tests."], "structure": {"cell": {"a": 7.399, "b": 5.925, "c": 5.478}, "sites": [["La", "2a", 0, 0.1785, 0], ["Mg", "4b", 0.2493, 0.3316, 0.4849], ["Ta", "2a", 0, 0.8061, 0.4801], ["N", "2a", 0, 0.1348, 0.5342], ["N", "2a", 0, 0.7853, 0.1264], ["N", "4b", 0.2159, 0.6612, 0.6066]], "relaxed_in": "r²SCAN", "starting_structure": "a calculated one from the Alexandria database"}, "values": {"mean_charges_e": {"La": 1.9, "Mg": 1.7, "Ta": 2.42, "N": -1.93}, "mean_basin_volumes_Å3": {"La": 20.8, "Mg": 5.5, "Ta": 12.2, "N": 19.0}}, "ground_state": {"method": "r²SCAN", "program": "our DFT code", "energy_above_hull_meV_per_atom": 15, "magnetic_order": "none"}, "run_times": {"this_property": ["Our DFT code, r²SCAN single point with Bader charges (16 atoms, 160 k-points): 32 s on 4 vCPUs (AMD EPYC)."]}}